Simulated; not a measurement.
{"material": "monolayer PtSe₂ on VS₂", "family": "contacts to monolayer semiconductors", "design": {"channel": "PtSe2", "contact": "VS2", "face": null}, "system": "monolayer PtSe₂ on VS₂", "channel": "PtSe₂", "contact": "VS₂", "contact_structure": "1T", "contact_face": "(0001)", "method": "One unstrained sheet on a slab of the contact, relaxed in r²SCAN+rVV10 by our DFT code, with 0.1 eV of Gaussian smearing, from a structure that the learned potential PET-MAD had chosen and relaxed. The free sheet's HSE06 band edges, with spin–orbit shifts from r²SCAN in VASP, are placed by the electrostatic potential at the sheet's innermost atoms. The values are the cells' weighted mean.", "check_against_measurements": {"summary": "Against published spectra of 18 monolayers on clean conductors (such as those of Bruix et al.), hole barriers were 0.20 eV off (root mean square, and 0.64 at worst), and the change from one channel to another 0.13 eV off, while three monolayer transistors' electron barriers (Xing et al. and Liu et al.) were 0.16 to 0.63 eV under the calculated ones. The change from one contact to another is much less sure: in those spectra it was 0.23 eV off, no better than predicting no change (0.20), and in devices, mostly of thicker flakes that were calculated as one sheet, it was 0.34 eV off against 0.42, a gain that rests on one laboratory's series, with only 5 of 14 large calculated changes measured at half their size or more. One more measured contact gave no result, as its relaxation didn't settle. A later comparison, with one spectrum each of MoSSe, WSSe, PtTe₂, phosphorene, arsenene and PbI₂ (such as that of Sakano et al.), was worse: their hole barriers were 0.38 eV off (0.73 for phosphorene), and a change of channel 0.41 eV, against 0.73 for predicting none. Beyond those, only the dichalcogenides of Mo and W, PtSe₂, InSe and GaSe were compared. The other properties, the metallic compounds and most of the other contacts weren't.", "properties": {"electron barrier": {"bar": "missed, with an error of 0.23 eV in a change of contact in spectra, against 0.20 for predicting no change, though it met the bar in devices and, over all the spectra, for a change of channel", "least_change_taken_as_resolved": "0.45 eV"}, "hole barrier": {"bar": "missed, with an error of 0.23 eV in a change of contact in spectra, against 0.20 for predicting no change, though it met the bar in devices and, over all the spectra, for a change of channel", "least_change_taken_as_resolved": "0.45 eV"}}, "failed": {"a barrier's change between two contacts, against spectra": "an error in a change of 0.23 eV, against a bar of 0.40 and 0.20 for predicting no change, though it beat that against devices"}}, "limits": "This is an ideal, clean and static contact to an undoped sheet, unlike a metal that is evaporated straight onto one. The free sheet's edges are moved rigidly, which leaves out the contact's screening of the gap and the mixing of their states. Barriers read from transistors can be far lower. Only pure Fe, Co and Ni have spin, and no charge density wave is looked for, though a contact's free top layer can relax into one. The sheet can shift one thin slab's work function by up to about 0.3 eV.", "definitions": "The electron barrier is the sheet's conduction edge less the Fermi level, and the hole barrier the Fermi level less its valence edge. The spacing is between the two facing planes of atoms. The work of separation parts the two without letting either relax.", "free_sheet": {"structure": "1T", "lattice_A": [3.684, 3.684], "ionisation_energy_eV": 5.874, "electron_affinity_eV": 4.133}, "values": {"electron_barrier_eV": 1.208, "hole_barrier_eV": 0.533, "work_function_of_slab_underside_eV": 5.683, "vacuum_level_change_on_adding_sheet_eV": -0.343, "rigid_work_of_separation_J_per_m2": 0.307, "spacing_between_outer_planes_A": 3.244}, "cells": [{"contact_thickness": "2 layers", "contact_strains": [0.0023, 0.0023], "area_A2": 35.27, "weight": 1, "values": {"electron_barrier_eV": 1.208, "hole_barrier_eV": 0.533, "work_function_of_slab_underside_eV": 5.683, "vacuum_level_change_on_adding_sheet_eV": -0.343, "rigid_work_of_separation_J_per_m2": 0.307, "spacing_between_outer_planes_A": 3.244}, "largest_force_eV_per_A": 0.011, "structure_from_learned_potential": {"cell_A": [[0.0, 6.382, 0.0], [-5.527, -3.191, 0.0], [0.0, 0.0, 28.845]], "symbols": ["Pt", "Se", "Se", "Pt", "Se", "Se", "Pt", "Se", "Se", "S", "S", "S", "S", "V", "V", "V", "V", "S", "S", "S", "S", "S", "S", "S", "S", "V", "V", "V", "V", "S", "S", "S", "S"], "positions_A": [[-3.691, 5.353, 20.511], [-3.696, 7.482, 21.844], [-1.853, 6.418, 19.181], [-0.009, 5.358, 20.511], [-0.01, 7.484, 21.844], [1.831, 6.419, 19.181], [-1.854, 8.545, 20.51], [-1.851, 10.672, 21.844], [-0.01, 9.61, 19.205], [-0.02, 3.209, 15.895], [-2.783, 1.612, 15.927], [-0.022, 0.018, 15.927], [-2.783, -1.576, 15.927], [-0.942, 1.612, 14.463], [-3.704, 0.018, 14.463], [-0.943, 4.804, 14.462], [-3.706, 3.208, 14.478], [-4.623, -1.583, 13.022], [-1.861, 0.015, 13.018], [-4.623, 1.613, 13.021], [-1.865, 3.206, 13.022], [0.0, 3.191, 9.9], [-2.763, 1.595, 9.9], [0.0, 0.0, 9.9], [-2.763, -1.595, 9.9], [-0.921, 1.595, 8.452], [-3.684, 0.0, 8.452], [-0.921, 4.786, 8.452], [-3.684, 3.191, 8.452], [-4.606, -1.595, 7.0], [-1.842, 0.0, 7.0], [-4.606, 1.595, 7.0], [-1.842, 3.191, 7.0]]}, "structure_after_dft": {"cell_A": [[0.0, 6.382, 0.0], [-5.527, -3.191, 0.0], [0.0, 0.0, 28.845]], "symbols": ["Pt", "Se", "Se", "Pt", "Se", "Se", "Pt", "Se", "Se", "S", "S", "S", "S", "V", "V", "V", "V", "S", "S", "S", "S", "S", "S", "S", "S", "V", "V", "V", "V", "S", "S", "S", "S"], "positions_A": [[-3.693, 5.354, 20.423], [-3.695, 7.482, 21.751], [-1.852, 6.418, 19.095], [-0.01, 5.357, 20.424], [-0.01, 7.484, 21.751], [1.831, 6.418, 19.095], [-1.855, 8.545, 20.423], [-1.852, 10.672, 21.751], [-0.01, 9.61, 19.115], [-0.011, 3.199, 15.833], [-2.775, 1.606, 15.867], [-0.01, 0.008, 15.867], [-2.775, -1.587, 15.867], [-0.932, 1.601, 14.412], [-3.693, 0.009, 14.412], [-0.934, 4.796, 14.412], [-3.695, 3.2, 14.412], [-4.616, -1.588, 12.967], [-1.853, 0.008, 12.966], [-4.615, 1.605, 12.967], [-1.855, 3.199, 12.967], [0.0, 3.191, 10.014], [-2.763, 1.595, 10.014], [0.0, 0.0, 10.014], [-2.763, -1.595, 10.014], [-0.921, 1.595, 8.576], [-3.684, 0.0, 8.576], [-0.921, 4.786, 8.576], [-3.684, 3.191, 8.576], [-4.606, -1.595, 7.122], [-1.842, 0.0, 7.122], [-4.606, 1.595, 7.122], [-1.842, 3.191, 7.122]]}}], "run_times": ["starting structure from the learned potential PET-MAD (33 atoms): 19 s on 16 vCPUs (AMD EPYC).", "r²SCAN+rVV10 relaxation in our DFT code (33 atoms): 104 s on 16 vCPUs (AMD EPYC).", "r²SCAN+rVV10 single point in our DFT code (33 atoms): 96 s on 16 vCPUs (AMD EPYC).", "r²SCAN+rVV10 single points on the whole and its two parts in our DFT code (33 atoms): 63 s on 16 vCPUs (AMD EPYC)."]}